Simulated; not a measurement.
{"formula": "Rb3CeDy3Se8", "space_group": "R-3m", "property": "band gap", "method": {"name": "HSE06, without phonons or spin–orbit coupling", "program": "our DFT code", "known_error": "In our three tests on gaps that end in an empty f level, HSE06 without spin–orbit coupling lay 0 to 1.1 eV above the measured optical gap."}, "notes": ["Real 4f levels can lie within the gap, and absorb light below it.", "Coordinates of k are in the reciprocal axes of the conventional cell.", "The remaining notes are on the crystal's structure and ground state.", "Dy is calculated as trivalent, with its 4f electrons held in the core, so their moment and levels are left out. Its PAW file is pslibrary's, regenerated with an added f projector that was set by agreement with VASP.", "r²SCAN leaves the 4f electron of trivalent Ce at the Fermi level, which can make an insulator a metal. A partly filled 4f shell has several states in r²SCAN, and a calculation can end in one that is up to 0.1 eV per atom above the lowest."], "caution": "The crystal's structure or ground state is in some doubt; see the notes after the results.", "values": {"band_gap_eV": 1.95, "gap_type": "indirect", "valence_top_at": "Γ", "conduction_bottom_at": "zone-boundary point k = (0, 0, 1.5)", "least_direct_gap_eV": 2.02, "least_direct_gap_at": "zone-boundary point k = (0, 0, 1.5)"}, "structure": {"cell": {"a": 8.325, "c": 23.976}, "sites": [["Rb", "9d", 0.5, 0, 0.5], ["Ce", "3a", 0, 0, 0], ["Dy", "9e", 0.5, 0, 0], ["Se", "6c", 0, 0, 0.268], ["Se", "18h", 0.1668, 0.8332, 0.0649]], "relaxed_in": "r²SCAN+rVV10", "starting_structure": "a calculated one from the Alexandria database"}, "ground_state": {"method": "r²SCAN+rVV10", "program": "our DFT code", "energy_above_hull_meV_per_atom": 25, "band_gap_eV": 1.07, "magnetic_order_without_the_4f_moments_of_Dy": "none"}, "notes_on_the_results": {"notes": ["The remaining notes are on the crystal's structure and ground state.", "Its Ce comes out tetravalent, with no moment, which is doubtful in a compound without N, O, F or Cl: in our tests Ce was trivalent in all 30 such compounds that had a gap and a measured structure, though most of their formulas ask for that. So the real crystal, if it exists, may have moments on Ce, and then a narrower gap or none, whatever the method's usual error."]}, "run_times": {"this_property": ["Our DFT code, HSE06 single point with band energies (15 atoms, 50 k-points, bands at 2 k-points): 4.8 min on 16 vCPUs (Intel Xeon)."]}}